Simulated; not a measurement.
{"formula": "LiMg3Zn", "space_group": "Cmcm", "property": "relaxed structure and formation energy", "method": {"name": "r²SCAN", "program": "dft", "known_error": "On alloys and other crystals with few anions or none in our tests, it missed measured formation enthalpies by 0.05 eV per atom and volumes by 1.5% on average. Its competing phases and elements may have used any of our builds. Put on one zero, their energies agreed within 0.13 meV per atom in nine of ten, but about one magnetic run in fifty ended in another state."}, "notes": ["A learned potential took the relaxation's first steps, and DFT finished it. No distortion of lower symmetry was looked for, except any that an order of spins or orbitals brings, so the crystal may be unstable against one.", "The hull is built from a list of measured and predicted phases of these elements, in the same method. Most of those were relaxed by a learned potential and then loosely by DFT, which in a few left the potential's cell as it was.", "The states at the Fermi level are averaged over about 0.1 eV.", "A label such as Mg1 counts that element's sites, in the structure's order.", "The formation energy is relative to bcc Li, hcp Mg and hcp Zn.", "Our list of phases has no other structure of this formula, so none was compared."], "values": {"formation_energy_eV_per_atom": -0.1, "energy_above_hull_meV_per_atom": 13, "cohesive_energy_eV_per_atom": 1.74, "band_gap_eV": 0.0, "states_at_fermi_level_per_eV_per_atom": 0.23, "unenhanced_sommerfeld_coefficient_mJ_per_K2_per_mol_of_atoms": 0.54, "density_g_per_cm3": 2.57, "volume_Å3_per_atom": 18.74, "magnetic_order": "none", "dimensions_of_bonding": 3, "is_polar": false, "nearest_neighbours_Å": {"Li–Mg": 2.84, "Mg–Zn": 2.84}, "neighbours": {"Li": "8 Mg (2 at 2.84, 2 at 2.85 and 4 at 2.86 Å) and 5 Zn (1 at 3.23 and 4 at 3.31 Å)", "Mg1": "2 Zn at 2.85 Å, 2 Li at 2.86 Å and 9 Mg at 3.11 to 3.31 Å", "Mg2": "4 Li (2 at 2.84 and 2 at 2.85 Å), 4 Zn (2 at 2.84 and 2 at 2.85 Å) and 6 Mg (1 at 3.25, 1 at 3.26 and 4 at 3.31 Å)", "Mg3": "2 Zn at 2.86 Å, 2 Li at 2.86 Å and 9 Mg (4 at 3.11, 1 at 3.25 and 4 at 3.31 Å)", "Zn": "8 Mg (2 at 2.84, 4 at 2.85 and 2 at 2.86 Å) and 5 Li (1 at 3.23 and 4 at 3.31 Å)"}, "lowest_mixture_of_other_formulas": [{"formula": "LiMg2Zn", "space_group": "Fm-3m", "share_of_atoms": 0.8, "formation_energy_eV_per_atom": -0.141, "structure_is_from": "the Materials Project"}, {"formula": "Mg", "share_of_atoms": 0.2}], "energy_above_that_mixture_meV_per_atom": 13}, "structure": {"cell": {"a": 4.682, "b": 17.114, "c": 4.678}, "sites": [["Li", "4c", 0, 0.1558, 0.25], ["Mg", "4c", 0, 0.5602, 0.25], ["Mg", "4c", 0, 0.7505, 0.25], ["Mg", "4c", 0, 0.9402, 0.25], ["Zn", "4c", 0, 0.3446, 0.25]], "relaxed_in": "r²SCAN", "before_relaxation": {"source": "a calculated one from the Alexandria database", "space_group": "Cmcm", "cell": {"a": 4.639, "b": 17.823, "c": 4.639}, "sites": [["Li", "4c", 0, 0.1553, 0.25], ["Mg", "4c", 0, 0.561, 0.25], ["Mg", "4c", 0, 0.7504, 0.25], ["Mg", "4c", 0, 0.9411, 0.25], ["Zn", "4c", 0, 0.3436, 0.25]]}}, "notes_on_the_results": {"notes": ["The relaxed crystal is itself among the listed phases, one from Alexandria.", "No moments survive from a start with parallel spins."]}, "run_times": {"relaxation_and_ground_state": ["The learned potential PET-MAD, first guess at the structure, which DFT may not use (10 atoms): 11 s on 4 vCPUs (Intel Xeon).", "r²SCAN single point, 4 runs (10 atoms): from 5 s (160 k-points, light settings) to 30 s (512 k-points) on 4 vCPUs, summing to 60 s.", "r²SCAN relaxation (10 atoms, 216 k-points, 4 steps): 10 s on 4 vCPUs (AMD EPYC 9R45).", "r²SCAN relaxation (10 atoms, 512 k-points, 4 steps): 6 s on 16 vCPUs (AMD EPYC).", "r²SCAN single point with band energies (10 atoms, 280 k-points, bands at 214 k-points): 12 s on 4 vCPUs (AMD EPYC 9R45).", "Together these used 7.8 vCPU-minutes."]}}